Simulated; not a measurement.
{"formula": "Cs2NaCeF6", "space_group": "Fm-3m", "property": "band gap", "method": {"name": "HSE06, without phonons or spin–orbit coupling", "program": "dft", "known_error": "We have no test on such magnets, and in our tests on 44 magnetic insulators of 3d metals HSE06 missed the measured gap by 0.7 eV on average."}, "notes": ["The remaining notes are on the crystal's structure and ground state.", "r²SCAN+U can choose the wrong magnetic order, or give one to a crystal that really has none."], "caution": "The crystal's structure or ground state is in some doubt; see the notes after the results.", "values": {"band_gap_eV": 4.49, "gap_type": "direct", "valence_top_at": "Γ", "conduction_bottom_at": "Γ", "least_direct_gap_eV": 4.49, "sizes_of_the_largest_moments_within_atomic_spheres_μB": {"Ce": 0.93}}, "structure": {"cell": {"a": 9.205}, "sites": [["Cs", "8c", 0.25, 0.25, 0.25], ["Na", "4a", 0, 0, 0], ["Ce", "4b", 0.5, 0.5, 0.5], ["F", "24e", 0.2507, 0, 0]], "relaxed_in": "r²SCAN+U (U = 1 eV on Ce)", "starting_structure": "a calculated one from the Materials Project"}, "ground_state": {"method": "r²SCAN+U", "program": "dft", "energy_above_hull_meV_per_atom": 3, "band_gap_eV": 2.38, "magnetic_order": "ferromagnetic", "kind_of_order_is_decided_in_this_method": false}, "notes_on_the_results": {"notes": ["Both edges belong to the majority spin.", "The valence bands are as high at W, to within 0.01 eV.", "The remaining notes are on the crystal's structure and ground state.", "The magnetic order is undecided, since the lowest states are too close to rank with confidence."]}, "run_times": {"this_property": ["HSE06 single point (10 atoms, 4×4×4 k-mesh, spin-polarised): 31 s on 16 vCPUs (AMD EPYC)."]}}